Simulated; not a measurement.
{"material": "amorphous Hf₅₇W₃₀La₈Ta₅ oxide", "family": "optical oxide films and glasses", "design": {"base": "Hf", "second": "W", "second_percent": 30, "third": "La", "third_percent": 8, "fourth": "Ta", "fourth_percent": 5}, "nominal_atomic_percent": {"Hf": 17.35, "La": 2.44, "O": 69.56, "Ta": 1.52, "W": 9.13}, "method": "One cell of this glass, which learned potentials quenched from the melt and DFT then relaxed. One cell's values scatter about the glass's. Springs kept the hot anions from pairing. So fast a quench leaves more disorder than a real glass has, and the composition may really crystallise or unmix. VASP then calculated the cells in r²SCAN+rVV10 at one k-point, without spin. A cell counts as relaxed if no force is over 0.15 eV/Å. A learned potential proposes how the ions follow a strain or a field, and directions in which it slides are pinned. That can leave one cell's modulus a fifth too high. The moduli are Voigt's averages, an upper bound. Neighbours are counted within 1.32 times the cation's usual distance to its three nearest anions, and their means are over the cations. The mean bond length averages each kind of bond's median. The formation energy is from the elements' crystals and molecules, whose runs had their own cutoff and k-meshes, with no correction. The electrons' responses are plain r²SCAN's. The spectrum is of independent electrons on a finer mesh, with the empty bands raised by HSE06's shift. Tauc's line is fitted where α is 30,000 to 200,000 per cm, and no gap is given where it ends well below the cells' lowest transitions. The index is at 633 nm, from ε∞ in a finite field, with that spectrum's dispersion.", "check_against_measurements": {"summary": "Against measurements on dense films and bulk glasses of oxides and oxynitrides, this method's mean error, and its root-mean-square error in a change, were: density 1% low and 5% (45 cases); Young's modulus 18% low and 21% (29 cases); index 1% high and 3% (34 cases); dielectric constant κ 3% low and 37% (76 cases); Tauc gap 13% low and 23% (31 cases, and 1 with no value). Over amorphous materials of all sorts, they were 1% high and 2% for 50 bond lengths, and 1% high and 13% for 53 coordination numbers. No formation energy or thermal conductivity was compared.", "properties": {"density": {"bar": "met", "least_change_taken_as_resolved": "12%"}, "Young's modulus": {"bar": "missed, with an error in a change of 21% (23% among films), against a bar of 11% and 64% for predicting no change", "least_change_taken_as_resolved": "26%"}, "refractive index": {"bar": "missed, with an error in a change of 4.1% among films, against a bar of 3.5% and 19% for predicting no change", "least_change_taken_as_resolved": "7%"}, "dielectric constant κ": {"bar": "missed, with an error in a change of 37% (45% among films), against a bar of 15% and 90% for predicting no change", "least_change_taken_as_resolved": "57%"}, "Tauc gap": {"bar": "missed, with an error in a change of 23%, against a bar of 9% and 39% for predicting no change", "least_change_taken_as_resolved": "26%"}, "mean bond length": {"bar": "missed, with an error in a change of 2.7% among films, against a bar of 2% and 22% for predicting no change", "least_change_taken_as_resolved": "4%"}, "mean coordination number": {"bar": "missed, with an error in a change of 13% (15% among films), against a bar of 10% and 69% for predicting no change", "least_change_taken_as_resolved": "17%"}}}, "atoms_in_the_cell": {"Hf": 17, "La": 2, "O": 69, "Ta": 2, "W": 9}, "density_g_per_cm3": 7.419, "youngs_modulus_gpa": 78.434, "mean_coordination": 5.733, "mean_bond_length_angstrom": 2.055, "formation_energy_ev_per_atom": -3.125, "bulk_modulus_gpa": 63.698, "shear_modulus_gpa": 30.288, "failures": [], "structure_from_the_learned_potential": {"cubic_cell_side_angstrom": 11.506, "positions_angstrom": {"Hf": [[1.874, 8.96, 9.481], [4.551, 2.719, 5.555], [10.389, 4.288, 11.196], [4.724, 0.886, 2.841], [7.202, 2.733, 0.678], [8.436, 0.23, 3.711], [5.146, 4.682, 9.57], [8.926, 4.819, 8.332], [10.373, 1.571, 1.282], [1.577, 10.418, 1.528], [1.341, 5.219, 8.992], [8.083, 9.348, 9.158], [6.107, 5.463, 6.72], [9.223, 1.312, 9.427], [7.891, 7.991, 2.897], [9.222, 10.164, 0.855], [7.44, 6.553, 11.412]], "La": [[5.215, 4.657, 2.48], [3.113, 10.846, 6.523]], "O": [[5.644, 6.708, 10.59], [1.558, 9.964, 11.129], [1.066, 11.485, 3.346], [0.925, 5.642, 4.059], [7.173, 6.341, 1.97], [8.712, 5.138, 10.613], [5.289, 7.002, 5.55], [7.993, 4.642, 6.347], [4.6, 2.643, 9.543], [1.152, 7.149, 9.37], [3.333, 11.214, 1.919], [9.279, 3.31, 1.101], [1.648, 2.991, 8.762], [7.551, 8.348, 7.323], [3.215, 4.115, 1.305], [6.544, 0.321, 3.299], [9.697, 6.476, 7.204], [11.181, 5.807, 0.955], [10.011, 7.439, 2.921], [6.969, 5.176, 8.624], [4.197, 0.745, 4.906], [3.579, 8.955, 8.243], [6.22, 4.377, 11.472], [2.81, 0.167, 8.968], [8.269, 7.49, 4.908], [4.888, 4.124, 7.345], [8.354, 7.668, 10.007], [7.946, 8.513, 0.906], [1.045, 5.182, 6.927], [1.022, 9.727, 7.757], [0.753, 2.525, 1.683], [3.243, 5.109, 9.635], [9.068, 2.891, 8.288], [6.197, 1.814, 6.493], [11.085, 11.14, 1.122], [7.781, 0.027, 8.26], [8.94, 10.694, 10.456], [10.819, 4.814, 9.239], [10.188, 11.422, 5.254], [3.978, 6.763, 3.071], [4.362, 2.778, 3.529], [9.698, 9.348, 7.908], [1.23, 8.438, 2.166], [4.971, 6.649, 8.175], [2.584, 1.866, 11.061], [7.687, 1.862, 10.543], [8.324, 2.048, 4.962], [3.428, 9.108, 4.762], [0.963, 0.243, 6.126], [10.584, 2.172, 10.76], [6.037, 9.279, 9.568], [7.297, 3.51, 2.848], [10.542, 8.882, 5.728], [6.007, 4.319, 4.923], [10.595, 8.513, 0.498], [5.407, 10.642, 7.135], [10.202, 1.468, 3.298], [7.669, 10.83, 5.485], [6.042, 8.741, 3.418], [9.496, 4.478, 4.148], [5.536, 1.958, 1.317], [0.629, 2.835, 4.933], [3.402, 1.861, 7.088], [10.522, 0.307, 8.161], [3.49, 8.125, 10.594], [8.596, 0.575, 1.461], [8.818, 9.895, 2.931], [3.079, 4.275, 5.219], [1.053, 4.332, 10.995]], "Ta": [[11.019, 10.535, 6.956], [0.126, 0.961, 4.53]], "W": [[3.066, 1.922, 8.882], [8.005, 3.744, 4.56], [6.77, 0.152, 6.777], [4.627, 7.944, 4.2], [4.772, 8.03, 9.355], [1.33, 4.5, 5.28], [9.125, 7.967, 6.437], [1.964, 3.183, 0.529], [11.267, 7.44, 1.708]]}}, "structure_relaxed_by_dft": {"cubic_cell_side_angstrom": 11.292, "positions_angstrom": {"Hf": [[1.735, 8.912, 9.333], [4.642, 2.782, 5.674], [10.242, 4.15, 11.005], [4.718, 0.835, 2.849], [7.062, 2.607, 0.679], [8.374, 0.144, 3.623], [5.032, 4.633, 9.358], [8.782, 4.729, 8.203], [10.219, 1.447, 1.205], [1.625, 10.139, 1.619], [1.295, 5.241, 8.718], [7.777, 9.19, 8.902], [6.067, 5.653, 6.592], [8.961, 1.184, 9.169], [7.722, 7.763, 2.878], [9.147, 9.805, 0.803], [7.276, 6.367, 11.205]], "La": [[5.078, 4.509, 2.536], [3.082, 10.554, 6.432]], "O": [[5.424, 6.578, 10.498], [1.488, 9.919, 10.985], [1.232, 0.224, 3.238], [0.837, 5.834, 3.666], [6.957, 6.128, 1.983], [8.6, 5.025, 10.41], [4.99, 6.976, 5.376], [7.866, 4.601, 6.268], [4.467, 2.609, 9.282], [0.981, 7.111, 9.19], [3.443, 10.835, 1.984], [9.07, 3.183, 1.067], [1.565, 2.983, 8.501], [7.301, 7.862, 7.202], [3.155, 4.157, 1.276], [6.55, 0.292, 3.017], [9.676, 6.295, 7.029], [11.058, 5.514, 1.084], [9.756, 7.099, 3.033], [6.834, 5.165, 8.508], [4.918, 0.601, 5.123], [3.424, 8.791, 8.14], [6.152, 4.275, 11.234], [2.601, 0.093, 8.759], [7.907, 7.094, 4.849], [4.756, 4.271, 7.167], [8.123, 7.536, 9.783], [7.823, 8.223, 0.889], [1.104, 5.285, 6.618], [0.986, 9.44, 7.455], [0.706, 2.581, 1.644], [3.147, 5.143, 9.443], [8.907, 2.813, 8.104], [6.173, 2.018, 6.779], [10.93, 10.826, 1.228], [7.629, 0.031, 7.929], [8.806, 10.39, 10.2], [10.654, 4.704, 9.04], [10.051, 11.232, 5.096], [3.842, 6.715, 2.816], [4.123, 2.568, 3.724], [9.346, 9.166, 7.577], [1.278, 8.259, 2.339], [4.879, 6.64, 8.05], [2.547, 1.806, 10.813], [7.444, 1.703, 10.333], [8.08, 1.904, 4.983], [3.214, 9.096, 4.503], [0.98, 0.296, 5.993], [10.399, 2.052, 10.522], [5.813, 9.197, 9.57], [7.192, 3.375, 2.864], [10.277, 8.632, 5.466], [5.947, 4.342, 4.856], [10.506, 8.137, 0.726], [5.296, 10.412, 7.238], [10.014, 1.502, 3.239], [7.436, 10.558, 5.297], [5.906, 8.662, 3.285], [9.478, 4.243, 4.167], [5.275, 2.071, 1.384], [0.774, 2.977, 4.753], [3.289, 1.813, 6.873], [10.407, 0.213, 8.054], [3.255, 8.027, 10.53], [8.491, 0.448, 1.359], [8.735, 9.591, 2.873], [3.096, 4.569, 4.84], [1.086, 4.251, 10.691]], "Ta": [[10.775, 10.312, 6.729], [0.209, 1.108, 4.43]], "W": [[2.921, 1.861, 8.695], [7.911, 3.632, 4.556], [6.445, 0.222, 6.478], [4.426, 7.902, 3.97], [4.587, 7.911, 9.338], [1.357, 4.706, 4.936], [8.925, 7.7, 6.258], [1.957, 3.159, 0.496], [11.171, 7.072, 1.995]]}}, "run_times": ["melt and quench on the learned potential PET-MAD-S 1.6 (with VASP's single points, to correct its pressure), 6 runs (98 to 101 atoms): 6,732 to 13,010 s each on 4 vCPUs (AMD EPYC).", "r²SCAN+rVV10 relaxation in VASP, 6 runs (98 to 101 atoms): 915 to 8,811 s each on 16 vCPUs (AMD EPYC, Intel Xeon).", "r²SCAN response to a field in VASP, 4 runs (98 to 101 atoms): 4,141 to 4,626 s each on 16 vCPUs (AMD EPYC).", "a step, with no result, 2 runs: 5,800 to 7,852 s each on 16 vCPUs (AMD EPYC).", "r²SCAN+rVV10 force constants in VASP, 4 runs (98 to 101 atoms): 765 to 1,305 s each on 16 vCPUs (AMD EPYC, Intel Xeon).", "r²SCAN+rVV10 elastic constants in VASP, 6 runs (98 to 101 atoms): 1,422 to 5,495 s each on 16 vCPUs (AMD EPYC).", "HSE06 levels in VASP, 4 runs (98 to 101 atoms): 323 to 431 s each on 16 vCPUs (AMD EPYC, Intel Xeon).", "r²SCAN optical spectrum in VASP, 4 runs (98 to 101 atoms): 653 to 1,266 s each on 16 vCPUs (AMD EPYC, Intel Xeon)."]}